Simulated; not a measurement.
{"series": "Crystals in P6_3/mcm with 2 Ag, 4+6 Zr and 6 X in the primitive cell: Hall coefficients", "what_changes": "the element X, and at times its site or the structure's type", "about": "These values are gathered from the members' own records, and the series may have further members that aren't given here. A pair of members is compared in the methods that have both. The methods disagree on it if two put it in opposite orders, each by more than any stated margin, and it's otherwise too close to tell if one is within that margin. Signs are counted likewise. A percentage is null where the mean size is within the margin. Agreement between methods doesn't show that they're right.", "quantities": [{"quantity": "the mean weak-field Hall coefficient at 295 K, for equal mean free paths, in 1e-10 m³/C", "methods_and_checks": ["Plane-wave PAW DFT, on perfect crystals at zero pressure, some of which may really be disordered, or stable only at another pressure or temperature. The main method is r²SCAN. Every method takes the main one's 0 K lattice. The transport is semiclassical, and the scattering isn't calculated: all states are assumed to have equal paths. The mean is a third of the Hall tensor's trace, and is negative for electrons. Our Hall coefficients missed their lab check, which was fixed beforehand for equal paths. In 15 nonmagnetic compounds at room temperature, two of them silicides and none an aluminide, the main method's differed from the measured ones by a median 59%, with one sign wrong, and 5 of 14 elements' signs were wrong too. For equal times the compounds' differed by 57%, with no sign wrong. With the phonons' own scattering they differed by 39%, with no sign wrong, in the 14 that gave a value. Most of the measurements are of films or were read off figures, and three doubtful ones were left out. Other studies of three of our worst misses, which we looked for only afterwards, differ from those used by up to tenfold and lie nearer to ours, so these figures may overstate our errors up to twofold."], "members": [{"member": "Zr5AgIn3 (P6_3/mcm)", "note": "In HSE06 the program warned of a possible lower state, with a gap or unpaired spins, though true metals can get that warning too. None was searched for. For a field along at least one axis, the Hall coefficient's sign depends on the scattering. In r²SCAN its bands' parts of the mean Hall coefficient for equal paths nearly cancel, so unequal scattering could change even its sign. In r²SCAN its ρλ differs 3.2-fold between directions, so a polycrystal's Hall coefficient can lie far from this mean.", "r²SCAN": 2.21, "PBEsol": 2.06, "LAK": 1.69, "HSE06": 1.21, "r²SCAN with spin–orbit coupling": 2.16}, {"member": "Zr5AgSb3 (P6_3/mcm)", "note": "In HSE06 the program warned of a possible lower state, with a gap or unpaired spins, though true metals can get that warning too. None was searched for. In r²SCAN its ρλ differs 2.6-fold between directions, so a polycrystal's Hall coefficient can lie far from this mean.", "r²SCAN": -11.2, "PBEsol": -9.69, "LAK": -10.2, "HSE06": -11.7, "r²SCAN with spin–orbit coupling": -11.2}, {"member": "Zr5AgPb3 (P6_3/mcm)", "note": "In HSE06 the program warned of a possible lower state, with a gap or unpaired spins, though true metals can get that warning too. None was searched for. The mean Hall coefficient's sign depends on the scattering: r²SCAN's for equal paths is the opposite of that for equal times, and so may be wrong. In r²SCAN its bands' parts of the mean Hall coefficient for equal paths nearly cancel, so unequal scattering could change even its sign. In r²SCAN its ρλ differs 3.9-fold between directions, so a polycrystal's Hall coefficient can lie far from this mean. In r²SCAN and PBEsol the Hall tensor's terms change sharply with energy, which our row of energies may not resolve, so at 295 K it may be 10% off or more.", "r²SCAN": 0.476, "PBEsol": 1.82, "LAK": -1.54, "HSE06": 0.145, "r²SCAN with spin–orbit coupling": 0.455}], "agreement": {"margin": 0.05, "all methods": {"on_each_member's_sign": {"agree": 2, "disagree": 1}, "on_each_pair's_order": {"agree": 3, "disagree": 0}}, "PBEsol against r²SCAN": {"on_each_member's_sign": {"agree": 3, "disagree": 0}, "on_each_pair's_order": {"agree": 3, "disagree": 0}, "mean_difference": 0.901, "mean_absolute_difference_as_percent_of_the_mean_size": 21.6, "mean_absolute_difference_in_changes_between_members_as_percent_of_their_mean_size": 12.4}, "LAK against r²SCAN": {"on_each_member's_sign": {"agree": 2, "disagree": 1}, "on_each_pair's_order": {"agree": 3, "disagree": 0}, "mean_difference": -0.512, "mean_absolute_difference_as_percent_of_the_mean_size": 25.5, "mean_absolute_difference_in_changes_between_members_as_percent_of_their_mean_size": 22.5}, "HSE06 against r²SCAN": {"on_each_member's_sign": {"agree": 3, "disagree": 0}, "on_each_pair's_order": {"agree": 3, "disagree": 0}, "mean_difference": -0.61, "mean_absolute_difference_as_percent_of_the_mean_size": 13.2, "mean_absolute_difference_in_changes_between_members_as_percent_of_their_mean_size": 5.0}, "r²SCAN with spin–orbit coupling against r²SCAN": {"on_each_member's_sign": {"agree": 3, "disagree": 0}, "on_each_pair's_order": {"agree": 3, "disagree": 0}, "mean_difference": -0.0237, "mean_absolute_difference_as_percent_of_the_mean_size": 0.5, "mean_absolute_difference_in_changes_between_members_as_percent_of_their_mean_size": 0.4}}}, {"quantity": "the mean weak-field Hall coefficient at 295 K, for equal relaxation times, in 1e-10 m³/C", "methods_and_checks": ["Plane-wave PAW DFT, on perfect crystals at zero pressure, some of which may really be disordered, or stable only at another pressure or temperature. The main method is r²SCAN. Every method takes the main one's 0 K lattice. The transport is semiclassical, and the scattering isn't calculated: all states are assumed to have equal times. The mean is a third of the Hall tensor's trace, and is negative for electrons. Our Hall coefficients missed their lab check, which was fixed beforehand for equal paths. In 15 nonmagnetic compounds at room temperature, two of them silicides and none an aluminide, the main method's differed from the measured ones by a median 59%, with one sign wrong, and 5 of 14 elements' signs were wrong too. For equal times the compounds' differed by 57%, with no sign wrong. With the phonons' own scattering they differed by 39%, with no sign wrong, in the 14 that gave a value. Most of the measurements are of films or were read off figures, and three doubtful ones were left out. Other studies of three of our worst misses, which we looked for only afterwards, differ from those used by up to tenfold and lie nearer to ours, so these figures may overstate our errors up to twofold."], "members": [{"member": "Zr5AgIn3 (P6_3/mcm)", "note": "In HSE06 the program warned of a possible lower state, with a gap or unpaired spins, though true metals can get that warning too. None was searched for. For a field along at least one axis, the Hall coefficient's sign depends on the scattering. In r²SCAN its bands' parts of the mean Hall coefficient for equal paths nearly cancel, so unequal scattering could change even its sign. In r²SCAN its ρλ differs 3.2-fold between directions, so a polycrystal's Hall coefficient can lie far from this mean.", "r²SCAN": 2.82, "PBEsol": 2.06, "LAK": 2.97, "HSE06": 2.2, "r²SCAN with spin–orbit coupling": 2.96}, {"member": "Zr5AgSb3 (P6_3/mcm)", "note": "In HSE06 the program warned of a possible lower state, with a gap or unpaired spins, though true metals can get that warning too. None was searched for. In r²SCAN its ρλ differs 2.6-fold between directions, so a polycrystal's Hall coefficient can lie far from this mean.", "r²SCAN": -10.4, "PBEsol": -9.96, "LAK": -10.2, "HSE06": -10.3, "r²SCAN with spin–orbit coupling": -10.4}, {"member": "Zr5AgPb3 (P6_3/mcm)", "note": "In HSE06 the program warned of a possible lower state, with a gap or unpaired spins, though true metals can get that warning too. None was searched for. The mean Hall coefficient's sign depends on the scattering: r²SCAN's for equal paths is the opposite of that for equal times, and so may be wrong. In r²SCAN its bands' parts of the mean Hall coefficient for equal paths nearly cancel, so unequal scattering could change even its sign. In r²SCAN its ρλ differs 3.9-fold between directions, so a polycrystal's Hall coefficient can lie far from this mean. In r²SCAN and PBEsol the Hall tensor's terms change sharply with energy, which our row of energies may not resolve, so at 295 K it may be 10% off or more.", "r²SCAN": -1.34, "PBEsol": 0.286, "LAK": -3.31, "HSE06": -0.613, "r²SCAN with spin–orbit coupling": -1.27}], "agreement": {"margin": 0.05, "all methods": {"on_each_member's_sign": {"agree": 2, "disagree": 1}, "on_each_pair's_order": {"agree": 3, "disagree": 0}}, "PBEsol against r²SCAN": {"on_each_member's_sign": {"agree": 2, "disagree": 1}, "on_each_pair's_order": {"agree": 3, "disagree": 0}, "mean_difference": 0.435, "mean_absolute_difference_as_percent_of_the_mean_size": 19.4, "mean_absolute_difference_in_changes_between_members_as_percent_of_their_mean_size": 18.0}, "LAK against r²SCAN": {"on_each_member's_sign": {"agree": 3, "disagree": 0}, "on_each_pair's_order": {"agree": 3, "disagree": 0}, "mean_difference": -0.54, "mean_absolute_difference_as_percent_of_the_mean_size": 15.9, "mean_absolute_difference_in_changes_between_members_as_percent_of_their_mean_size": 16.4}, "HSE06 against r²SCAN": {"on_each_member's_sign": {"agree": 3, "disagree": 0}, "on_each_pair's_order": {"agree": 3, "disagree": 0}, "mean_difference": 0.069, "mean_absolute_difference_as_percent_of_the_mean_size": 9.9, "mean_absolute_difference_in_changes_between_members_as_percent_of_their_mean_size": 10.2}, "r²SCAN with spin–orbit coupling against r²SCAN": {"on_each_member's_sign": {"agree": 3, "disagree": 0}, "on_each_pair's_order": {"agree": 3, "disagree": 0}, "mean_difference": 0.07, "mean_absolute_difference_as_percent_of_the_mean_size": 1.4, "mean_absolute_difference_in_changes_between_members_as_percent_of_their_mean_size": 1.1}}}, {"quantity": "the transverse magnetoresistance at 295 K, in 10 T and for a path of 10 nm, in %", "methods_and_checks": ["Plane-wave PAW DFT, on perfect crystals at zero pressure, some of which may really be disordered, or stable only at another pressure or temperature. The main method is r²SCAN. Every method takes the main one's 0 K lattice. The transport is semiclassical, and the scattering isn't calculated: all states are assumed to have equal paths. It's a mean over three axes at right angles, and has no lab check."], "members": [{"member": "Zr5AgIn3 (P6_3/mcm)", "note": "In HSE06 the program warned of a possible lower state, with a gap or unpaired spins, though true metals can get that warning too. None was searched for.", "r²SCAN": 5.9, "PBEsol": 6.1, "LAK": 4.6, "HSE06": 5.2, "r²SCAN with spin–orbit coupling": 5.9}, {"member": "Zr5AgSb3 (P6_3/mcm)", "note": "In HSE06 the program warned of a possible lower state, with a gap or unpaired spins, though true metals can get that warning too. None was searched for.", "r²SCAN": 3.2, "PBEsol": 3.3, "LAK": 3.4, "HSE06": 3.3, "r²SCAN with spin–orbit coupling": 3.3}, {"member": "Zr5AgPb3 (P6_3/mcm)", "note": "In HSE06 the program warned of a possible lower state, with a gap or unpaired spins, though true metals can get that warning too. None was searched for.", "r²SCAN": 4.7, "PBEsol": 4.5, "LAK": 4.5, "HSE06": 4.7, "r²SCAN with spin–orbit coupling": 4.3}], "agreement": {"margin": 0.01, "all methods": {"on_each_member's_sign": {"agree": 3, "disagree": 0}, "on_each_pair's_order": {"agree": 3, "disagree": 0}}, "PBEsol against r²SCAN": {"on_each_member's_sign": {"agree": 3, "disagree": 0}, "on_each_pair's_order": {"agree": 3, "disagree": 0}, "mean_difference": 0.0333, "mean_absolute_difference_as_percent_of_the_mean_size": 3.6, "mean_absolute_difference_in_changes_between_members_as_percent_of_their_mean_size": 14.8}, "LAK against r²SCAN": {"on_each_member's_sign": {"agree": 3, "disagree": 0}, "on_each_pair's_order": {"agree": 3, "disagree": 0}, "mean_difference": -0.433, "mean_absolute_difference_as_percent_of_the_mean_size": 12.3, "mean_absolute_difference_in_changes_between_members_as_percent_of_their_mean_size": 55.6}, "HSE06 against r²SCAN": {"on_each_member's_sign": {"agree": 3, "disagree": 0}, "on_each_pair's_order": {"agree": 3, "disagree": 0}, "mean_difference": -0.2, "mean_absolute_difference_as_percent_of_the_mean_size": 5.8, "mean_absolute_difference_in_changes_between_members_as_percent_of_their_mean_size": 29.6}, "r²SCAN with spin–orbit coupling against r²SCAN": {"on_each_member's_sign": {"agree": 3, "disagree": 0}, "on_each_pair's_order": {"agree": 3, "disagree": 0}, "mean_difference": -0.1, "mean_absolute_difference_as_percent_of_the_mean_size": 3.6, "mean_absolute_difference_in_changes_between_members_as_percent_of_their_mean_size": 18.5}}}]}